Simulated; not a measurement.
{"formula": "CaLa2Ni9", "space_group": "R3m", "property": "relaxed structure and formation energy", "method": {"name": "r²SCAN", "program": "dft", "known_error": "On magnetic metals in our tests, it missed measured formation enthalpies by 0.08 eV per atom and volumes by 2% on average. Its competing phases and elements may have used any of our builds. Put on one zero, their energies agreed within 0.13 meV per atom in nine of ten, but about one magnetic run in fifty ended in another state."}, "notes": ["A learned potential took the relaxation's first steps, and DFT finished it. No distortion of lower symmetry was looked for, except any that an order of spins or orbitals brings, so the crystal may be unstable against one.", "The hull is built from a list of measured and predicted phases of these elements, in the same method. Most of those were relaxed by a learned potential and then loosely by DFT, which in a few left the potential's cell as it was.", "In our tests the cohesive energies of 22 transition metals missed by 0.4 eV per atom on average, and a compound carries its elements' errors in proportion.", "The states at the Fermi level are averaged over about 0.1 eV.", "A label such as La1 counts that element's sites, in the structure's order.", "The formation energy is relative to fcc Ca, double hcp La and ferromagnetic fcc Ni."], "caution": "Some of these results are doubtful; see the notes after them.", "values": {"formation_energy_eV_per_atom": -0.222, "energy_above_hull_meV_per_atom": 4, "cohesive_energy_eV_per_atom": 4.54, "band_gap_eV": 0.0, "states_at_fermi_level_per_eV_per_atom": 0.64, "unenhanced_sommerfeld_coefficient_mJ_per_K2_per_mol_of_atoms": 1.52, "density_g_per_cm3": 7.93, "volume_Å3_per_atom": 14.76, "magnetic_order": "ferromagnetic", "kind_of_order_is_decided_in_this_method": false, "net_moment_μB_per_formula_unit": 1.81, "dimensions_of_bonding": 3, "is_polar": true, "nearest_neighbours_Å": {"Ni–Ni": 2.43, "Ca–Ni": 2.89, "La–Ni": 2.89}, "neighbours": {"Ca": "12 Ni (6 at 2.89, 3 at 2.96 and 3 at 3.12 Å) and 4 La (3 at 3.18 and 1 at 3.37 Å)", "La1": "18 Ni (6 at 2.89, 6 at 3.16 and 6 at 3.22 Å), 1 Ca at 3.37 Å and 1 La at 3.47 Å", "La2": "12 Ni (6 at 2.89, 3 at 2.97 and 3 at 3.12 Å), 3 Ca at 3.18 Å and 1 La at 3.47 Å", "Ni1 and Ni3": "9 Ni (6 at 2.43 to 2.46 and 3 at 2.89 Å) and 3 La at 2.89 Å", "Ni2": "6 Ni (3 at 2.53 and 3 at 2.57 Å), 3 Ca at 2.96 Å and 3 La at 2.97 Å [icosahedron]", "Ni4": "7 Ni at 2.43 to 2.57 Å, 4 La (2 at 2.89 and 2 at 3.22 Å) and 1 Ca at 3.12 Å [icosahedron]", "Ni5": "7 Ni at 2.43 to 2.53 Å, 2 Ca at 2.89 Å and 3 La (1 at 3.12 and 2 at 3.16 Å) [icosahedron]"}, "lowest_mixture_of_other_formulas": [{"formula": "La5Ni19", "space_group": "R-3m", "share_of_atoms": 0.667, "formation_energy_eV_per_atom": -0.252, "structure_is_by_analogy": true}, {"formula": "CaNi", "space_group": "R-3m", "share_of_atoms": 0.167, "formation_energy_eV_per_atom": -0.114, "structure_is_from": "Alexandria"}, {"formula": "LaNi5", "space_group": "P6/mmm", "share_of_atoms": 0.167, "formation_energy_eV_per_atom": -0.235, "structure_is_from": "the Materials Project"}], "energy_above_that_mixture_meV_per_atom": 4}, "structure": {"cell": {"a": 5.01, "c": 24.444}, "sites": [["Ca", "3a", 0, 0, 0], ["La", "3a", 0, 0, 0.1378], ["La", "3a", 0, 0, 0.2796], ["Ni", "3a", 0, 0, 0.4723], ["Ni", "3a", 0, 0, 0.6407], ["Ni", "3a", 0, 0, 0.8073], ["Ni", "9b", 0.1663, 0.8337, 0.5538], ["Ni", "9b", 0.1675, 0.8325, 0.3925]], "relaxed_in": "r²SCAN", "before_relaxation": {"source": "a guess, made by putting other elements into another crystal's structure, and relaxing or resizing it with learned potentials", "space_group": "R3m", "cell": {"a": 5.012, "c": 24.396}, "sites": [["Ca", "3a", 0, 0, 0], ["La", "3a", 0, 0, 0.1375], ["La", "3a", 0, 0, 0.2797], ["Ni", "3a", 0, 0, 0.4718], ["Ni", "3a", 0, 0, 0.6404], ["Ni", "3a", 0, 0, 0.8074], ["Ni", "9b", 0.1658, 0.8342, 0.5537], ["Ni", "9b", 0.1679, 0.8321, 0.3922]]}}, "notes_on_the_results": {"notes": ["Learned potentials relaxed some other structures of this formula and put them higher, and DFT didn't calculate them, so one may still be lower. The nearest is in space group R-3m, and is estimated to lie about 20 meV per atom higher.", "The relaxed crystal is itself among the listed phases, one built by analogy with a form of La₂MgNi₉.", "The magnetic order is undecided, since the lowest states are too close to rank with confidence. DFT often gives a metal weak moments that the real one lacks, so this one's may not be real."]}, "run_times": {"relaxation_and_ground_state": ["The learned potential PET-OMat, first guess at the structure, which DFT may not use (12 atoms): 9 s on 4 vCPUs (AMD EPYC).", "r²SCAN single point, 9 runs (12 atoms): from 20 s (64 k-points, spin-polarised) to 54 s (256 k-points, spin-polarised, light settings) on 4 vCPUs (AMD EPYC), summing to 6.0 min.", "r²SCAN single point, 5 runs (spin-polarised): from 22 s (12 atoms, 512 k-points) to 47 s (24 atoms, 256 k-points) on 16 vCPUs (AMD EPYC), summing to 2.4 min.", "r²SCAN relaxation, 2 runs (12 atoms, 256 k-points): 12 s (4 steps) and 29 s (spin-polarised, 5 steps) on 16 vCPUs (AMD EPYC).", "r²SCAN single point, 2 runs (12 atoms, 256 k-points, spin-polarised, light settings): 2.2 to 2.8 min each on 4 vCPUs (AMD EPYC).", "r²SCAN single point with band energies (12 atoms, 512 k-points, bands at 150 k-points, spin-polarised): 46 s on 16 vCPUs (AMD EPYC).", "Together these used 1.8 vCPU-hours."]}}